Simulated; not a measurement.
{"formula": "KGeH3", "space_group": "P2_1/m", "property": "point defect", "of": {"defect": "Li on Ge's site"}, "method": {"name": "r²SCAN supercell at one k-point, searched from several starting structures in PBEsol, corrected for its size, and set against HSE06's band edges", "program": "VASP 6.6.1, with our DFT code for the band edges and the permittivity, and pydefect 0.10.1 for the correction", "known_error": "Twenty-four acceptors' levels were 0.26 eV from measured ones on average, and mostly too deep; formation energies were 0.5 eV off for Schottky and Frenkel pairs, nearly all in halides, and a like calculation of neutral oxygen vacancies was 0.8 eV off."}, "notes": ["Charges from +1 to −1 were calculated, in a supercell of 60 atoms whose images lie 10.7 Å apart. There, at one mean-value k-point, away from Γ, VASP relaxed nine defect structures with PBEsol, and then, with r²SCAN, the best at each charge that the defect held. A relaxation stops, often at its first step in the second functional, once it is predicted to gain under 4 meV more in the first or 8 meV in the second, and that gain is counted. One that runs out of steps may have up to 50 meV left. The size correction (after Kumagai and Oba) uses a static permittivity of 5.8 to 7.5 by axis.", "This Li has no valence electron left to give once the defect's charge is −1, so at +1 the further holes are on the host's atoms. Only the nearest neighbours are listed, so longer bonds may be left out. HSE06 often makes so wide a gap too narrow, by a few tenths of an eV or, in the widest, by over 2 eV, so levels may lie further from one edge or both than is given, and one just inside the true gap may be missed. The edges' error also passes into the formation energies of charged states, and of those with a shallow or localised carrier.", "The remaining notes are on the crystal's structure and ground state.", "The gap in r²SCAN is typically 20 to 30% too narrow, by our tests."], "caution": "Some of these results are doubtful; see the notes after them.", "structure": {"cell": {"a": 4.789, "b": 5.369, "c": 6.956, "beta": 110.13}, "sites": [["K", "2e", 0.1412, 0.25, 0.2529], ["Ge", "2e", 0.3817, 0.25, 0.8195], ["H", "2e", 0.7221, 0.25, 0.8363], ["H", "4f", 0.3018, 0.0346, 0.649]], "relaxed_in": "r²SCAN", "starting_structure": "a calculated one, made by putting other elements into a structure from the Materials Project or the Crystallography Open Database and relaxing it with the learned potential PET-OMat"}, "values": {"host_band_gap_eV": 3.11, "stable_charges": [1, -1], "transition_levels": [{"charges": "+1/-1", "above_valence_band_eV": 1.97, "below_conduction_band_eV": 1.15}], "formation_energy_with_fermi_level_at_valence_band_top_eV": {"+1": -0.43, "-1": 3.5}, "formation_energy_with_fermi_level_in_mid_gap_eV": 1.13, "growth_for_these_energies": {"chemical_potentials_from_elements_at_0_K_eV": {"Li": -0.84, "Ge": -0.13}, "in_equilibrium_with": ["solid KH from the Materials Project", "solid LiH from the Materials Project", "solid KGeH (structure by analogy)"]}}, "ground_state": {"method": "r²SCAN", "program": "our DFT code", "energy_above_hull_meV_per_atom": 0, "magnetic_order": "none"}, "notes_on_the_results": {"notes": ["Aligned by the mean electrostatic potential, HSE06's valence-band top lies 0.22 eV below r²SCAN's, and its conduction-band bottom 0.28 eV above r²SCAN's, whose gap is 2.61 eV with the supercell's settings. Unless it is said below, a deep level stays put while those edges move, so its depth changes by that edge's shift.", "The level (+1/−1) takes more than one electron at once (negative U), and there the charge 0 lies 0.18 eV higher with its electron self-trapped (and its self-interaction taken out).", "At a charge of −1, it has 3 H at 1.77 Å, where Ge had 3 H at 1.60 Å, and lies 0.6 Å off the site. At a charge of +1, it has 3 H at 1.71 to 1.99 Å, where Ge had 3 H at 1.60 Å, and lies 0.5 Å off the site, and one H atom has moved 2.0 Å off its site, and two H have formed a bond of 0.78 Å.", "By these energies the crystal can't form from H₂ at 1000 K and 1 bar (−0.71 eV for H), so the growth that needs the least of that gas is taken, whether or not it is the best.", "These further numbers aren't settled. The distortion that traps the electron costs 1.16 eV, so that its light would peak at 0.98 eV.", "With the Fermi level at the valence-band top, the formation energy is 1.71 eV at a charge of 0. By these runs that charge is never stable.", "With the Fermi level less than 0.43 eV above the valence-band top its energy is below zero, so it would form until it had pushed the Fermi level back.", "Another form of this crystal is 3 meV per atom lower, so this one may be unstable to a distortion that this supercell can't hold."]}, "run_times": {"this_property": ["Our DFT code, r²SCAN single point, 2 runs (10 atoms): 7 s (60 k-points) and 13 s (216 k-points) on 4 vCPUs (Intel Xeon).", "Our DFT code, HSE06 single point (10 atoms, 60 k-points): 35 s on 16 vCPUs (Intel Xeon).", "Our DFT code, r²SCAN single point with band energies (10 atoms, 126 k-points, bands at 4 k-points): 11 s on 4 vCPUs (Intel Xeon).", "Our DFT code, r²SCAN DFPT Γ-point phonons, permittivity and Born charges with their ground state (10 atoms, 90 k-points, further k-points of its own for the field's response): 31 s on 16 vCPUs (Intel Xeon).", "pydefect, finite-size charge corrections, 12 runs: 2 s each on 4 vCPUs (Intel Xeon), summing to 24 s.", "Its runs, timed or not, include those on the perfect crystal, and any on an element, but not those behind its hull of competing phases."]}}